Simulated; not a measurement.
{"formula": "Rb2SrSn2Te4", "space_group": "C2/m", "property": "electric field gradients and quadrupole couplings", "method": {"name": "r²SCAN+rVV10", "program": "dft", "known_error": "In our tests on 74 crystals, 83 quadrupole couplings of various elements lay typically 10% from the measured ones, and within 25% four times in five, though small ones can be far off."}, "notes": ["The gradients are for atoms at rest. Vzz is the tensor's principal value of largest size. A coupling is the size of eQVzz/h, for the isotope's tabulated quadrupole moment Q (Stone, IAEA, INDC(NDS)-0833, 2021). A site's number counts its element's sites in the structure's order.", "Spin–orbit coupling is left out, which can move the gradients at and beside Sn and Te. In our tests it moved some heavy elements' by next to nothing, and Bi's in Bi₂Se₃ by over half.", "The remaining notes are on the crystal's structure and ground state.", "Without spin–orbit coupling, a narrow gap in r²SCAN+rVV10 of a compound of Sb, Te, Hg or Tl can be too wide as well as too narrow."], "structure": {"cell": {"a": 18.611, "b": 4.457, "c": 9.329, "beta": 118.39}, "sites": [["Rb", "4i", 0.1145, 0, 0.5457], ["Sr", "2a", 0, 0, 0], ["Sn", "4i", 0.2962, 0, 0.946], ["Te", "4i", 0.197, 0, 0.2618], ["Te", "4i", 0.4568, 0, 0.2148]], "relaxed_in": "r²SCAN+rVV10", "starting_structure": "a calculated one from the Alexandria database"}, "values": {"sites": {"Rb": {"Vzz_1e21_V_per_m2": -2.11, "asymmetry": 0.14, "Vzz_axis": "towards a neighbouring Te", "isotope": "87Rb", "quadrupole_coupling_size_MHz": 6.8, "highest_NQR_line_MHz": 3.41}, "Sr": {"Vzz_1e21_V_per_m2": 1.32, "asymmetry": 0.79, "isotope": "87Sr", "quadrupole_coupling_size_MHz": 9.7, "highest_NQR_line_MHz": 1.53}, "Sn": {"Vzz_1e21_V_per_m2": -8.57, "asymmetry": 0.26}, "Te1": {"Vzz_1e21_V_per_m2": -28.5, "asymmetry": 0.59}, "Te2": {"Vzz_1e21_V_per_m2": 39.0, "asymmetry": 0.24}}}, "ground_state": {"method": "r²SCAN+rVV10", "program": "dft", "energy_above_hull_meV_per_atom": 7, "magnetic_order": "none"}, "run_times": {"this_property": ["r²SCAN+rVV10 single point with electric field gradients (9 atoms, 135 k-points): 5 s on 16 vCPUs (AMD EPYC)."]}}